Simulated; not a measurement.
{"formula": "GdPd3", "space_group": "Pm-3m", "property": "relaxed structure and ground state", "method": {"name": "vdW-DF3-opt2", "program": "VASP 6.6.1", "in_general": "The crystal is relaxed with density functional theory in VASP, a plane-wave PAW code, using vdW-DF3-opt2, a nonlocal van der Waals functional, with spin. DFT starts from a learned potential's guess (PET-MAD or PET-OMat) where that lies near the starting structure, and from the starting structure too where the guess goes far. A few collinear magnetic orders are tried wherever a moment survives, and the relaxation keeps the starting symmetry unless such an order lowers it. All this is at 0 K, for perfectly ordered crystals, without zero-point energy, spin–orbit coupling or a Hubbard U. VASP gives the energies, forces and stresses, and our own optimiser moves the atoms and the cell, with the stress corrected for the finite cutoff."}, "caution": "Some of these results are doubtful; see the notes after them.", "values": {"volume_Å3_per_atom": 17.32, "density_g_per_cm3": 11.42, "formation_energy_eV_per_atom": -0.87, "band_gap_eV": 0.0, "magnetic_order": "antiferromagnetic", "net_spin_moment_μB_per_formula_unit": 0.0, "largest_atomic_spin_moment_μB": 6.93}, "structure": {"cell": {"a": 4.107}, "sites": [["Gd", "1a", 0, 0, 0], ["Pd", "3c", 0, 0.5, 0.5]], "relaxed_in": "vdW-DF3-opt2", "starting_structure": "a measured one from the Crystallography Open Database", "before_relaxation": {"space_group": "Pm-3m", "cell": {"a": 4.08}, "sites": [["Gd", "1a", 0, 0, 0], ["Pd", "3c", 0, 0.5, 0.5]]}}, "measured": ["Measured at an unlisted temperature: a = 4.080 Å (Pramana, Journal of Physics 22, 329, 1984; COD 1522422). The relaxed volume is 2.0% larger."], "notes_on_the_results": {"notes": ["Relaxed GdPd₃: space group Pm-3m, 4 atoms in the primitive cell, 17.32 Å³ per atom, 11.42 g/cm³", "Neighbours: Gd has 12 Pd at 2.90 Å [cuboctahedron]. Pd has 4 Gd at 2.90 Å and 8 Pd at 2.90 Å [cuboctahedron].", "Formation energy: −0.870 eV per atom, from hcp Gd (space group P6_3/mmc, antiferromagnetic in vdW-DF3-opt2, unlike the real metal) and fcc Pd (space group Fm-3m, ferromagnetic in vdW-DF3-opt2, unlike the real metal).", "Magnetism: undecided, since the lowest states are too close to rank with confidence. One has a net moment of 7.1 μB per formula unit, and the results here are for another, which is antiferromagnetic, with no net moment. Spins are opposed in all of the Gd–Gd pairs at 4.11 Å and in none at 5.81 Å. The spins form alternating (111) layers, 2.4 Å apart. The moments within atomic spheres, whose radii are about 0.4 of each atom's shortest bond and so grow with it, are Gd ±6.93 μB.", "This is the lowest state found from four collinear starts. On the structure relaxed from parallel spins, rougher runs with fewer k-points give the states these energies in meV per Gd, by the share of Gd–Gd pairs that are opposed: this order (all at 4.11 Å), −2.2; 2/3 at 4.11 Å, −0.1; parallel, 0; 1/3 at 4.11 Å, +1.2. With the full k-points, and relaxed only where that promised a gain, this state lies 2.9 meV per Gd below parallel spins. Relaxing this order promised next to no gain, so its structure is the one to which the parallel start relaxed.", "Band gap (vdW-DF3-opt2): none, so it is a metal. The density of states at the Fermi level, averaged over about 0.1 eV, is 0.35 per eV per atom."]}, "run_times": {"this_calculation": ["VASP, vdW-DF3-opt2 single point, 7 runs (spin-polarised): from 20 s (4 atoms, 54 k-points, light settings) to 3.4 min (8 atoms, 9×9×9 k-mesh) on 16 vCPUs, summing to 12 min.", "The learned potential PET-OMat, finite-difference Hessian to precondition DFT's relaxation, 2 runs (4 atoms): 9 s each on 4 vCPUs (AMD EPYC).", "VASP, vdW-DF3-opt2 relaxation, 2 runs (4 atoms, spin-polarised, 3 steps): 2.4 min (7×7×7 k-mesh) and 4.6 min (1,458 k-points) on 16 vCPUs (AMD EPYC).", "VASP, vdW-DF3-opt2 single point with band energies (8 atoms, 9×9×9 k-mesh, bands at 47 k-points, spin-polarised): 5.7 min on 16 vCPUs (AMD EPYC).", "Together these used 6.6 vCPU-hours."]}}